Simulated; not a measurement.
{"formula": "LiFe2F6", "space_group": "P4_2nm", "property": "surface energy and band edges", "of": {"face": "(0 0 1)", "terminations": ["LiF2, with FeF2 at 1.45 Å beneath it as cut", "FeF2, with FeF2 at 1.52 Å and LiF2 at 2.97 Å beneath it as cut"]}, "method": {"name": "r²SCAN+U (U = 2.5 eV on Fe) on a slab, with HSE06 for the band edges that are marked so", "program": "dft"}, "notes": ["The cut breaks 9.2 Fe–F (2.10 Å) and 9.2 Li–F (2.09 Å) bonds per nm², for the two new faces together.", "The slab's two sides differ, so its energy and stress are their means, and any pair of numbers is in the order of the terminations.", "The slab is bare and stoichiometric. A learned potential (PET-OMat) chose its cut and starting positions, from which r²SCAN+U relaxed it, with its middle held.", "The remaining notes are on the crystal's structure and ground state.", "In our tests on five chlorides and bromides, the gap in r²SCAN with a U was up to 1.5 eV too narrow. We have tested no fluoride, whose gap may be several eV too narrow.", "r²SCAN+U can choose the wrong magnetic order, or give one to a crystal that really has none."], "caution": "Some of these results are doubtful; see the notes after them.", "structure": {"cell": {"a": 4.666, "c": 9.287}, "sites": [["Li", "2a", 0, 0, 0], ["Fe", "2a", 0, 0, 0.3301], ["Fe", "2a", 0, 0, 0.6624], ["F", "4c", 0.1986, 0.1986, 0.5072], ["F", "4c", 0.1952, 0.1952, 0.8222], ["F", "4c", 0.2074, 0.2074, 0.1606]], "relaxed_in": "r²SCAN+U (U = 2.5 eV on Fe)", "starting_structure": "a measured one from the Crystallography Open Database", "slab": {"atoms": 54, "thickness_A": 27.9, "surface_cell": {"a": 4.67, "b": 4.67, "gamma": 90.0}}}, "values": {"mean_surface_energy_J_per_m2": null, "ionisation_energy_eV": null, "electron_affinity_eV": null}, "ground_state": {"method": "r²SCAN+U", "program": "dft", "energy_above_hull_meV_per_atom": 0, "magnetic_order": "antiferromagnetic"}, "notes_on_the_results": {"notes": ["Those differ slightly, which adds to the error of any difference between the runs, and can by itself fail a check.", "The slab, or the cell that it's set against, may not have kept the crystal's state of spins and orbitals, since the slab has under a quarter of that cell's gap. So its figures are unreliable, and none is given as a value.", "In the slab's middle, the orbitals that have a U started from the crystal's own filling. Near its faces they went on from a thinner slab's, which had started from that too. The free atoms were slightly shaken. Some or all of the outer Fe ions ended in another filling than the crystal's. The outer ions' other fillings weren't searched, and one may lie lower."], "on_the_method": {"known_error": "None applies, since it gives no value."}}, "run_times": {"this_property": ["The learned potential PET-OMat, first guess at the structure, which DFT may not use (18 atoms): 8 s on 4 vCPUs (AMD EPYC).", "The learned potential PET-OMat, screening and relaxations of candidate slabs, 4 runs: from 46 s (at most 96 atoms, 1 face) to 3.8 min (at most 96 atoms, 11 faces) on 16 vCPUs (Intel Xeon), summing to 8.3 min.", "r²SCAN+U relaxation in a fixed cell, with its SCF unconverged (72 atoms, 12 k-points, spin-polarised, cell with vacuum): 35 min on 16 vCPUs (Intel Xeon).", "r²SCAN+U relaxation in a fixed cell (72 atoms, 12 k-points, spin-polarised, cell with vacuum, 11 steps): 4.6 h on 32 vCPUs (Intel Xeon).", "r²SCAN+U single point, 15 runs (spin-polarised): from 21 s (18 atoms, 196 k-points) to 8.2 min (54 atoms, 144 k-points, cell with vacuum) on 16 vCPUs, summing to 32 min.", "r²SCAN+U single point (108 atoms, 25 k-points, spin-polarised, cell with vacuum): 4.6 min on 32 vCPUs (AMD EPYC).", "r²SCAN+U relaxation in a fixed cell, 10 runs (spin-polarised): from 87 s (18 atoms, 224 k-points, 7 steps) to 68 min (108 atoms, 12 k-points, cell with vacuum, 9 steps) on 16 vCPUs, summing to 1.9 h.", "r²SCAN+U single point with band energies, 4 runs (spin-polarised): from 12 s (18 atoms, 128 k-points, bands at 1 k-point) to 10 min (108 atoms, 20 k-points, bands at 17 k-points, cell with vacuum) on 16 vCPUs, summing to 23 min.", "r²SCAN+U single point with band energies (18 atoms, 75 k-points, bands at 1 k-point, spin-polarised): 51 s on 4 vCPUs (Intel Xeon).", "HSE06 single point with band energies (18 atoms, 75 k-points, bands at 6 k-points, spin-polarised): 51 s on 16 vCPUs (AMD EPYC).", "HSE06 single point, with its SCF unconverged, 4 runs (spin-polarised, cell with vacuum): from 11 min to 19 min (both of those: 54 atoms, 8 k-points) on 16 vCPUs (AMD EPYC), summing to 62 min.", "r²SCAN+U single point, with its SCF unconverged (54 atoms, 49 k-points, spin-polarised, cell with vacuum): 35 min on 16 vCPUs (AMD EPYC).", "r²SCAN+U single point, out of memory (54 atoms, 49 k-points, spin-polarised, cell with vacuum): 4 s on 16 vCPUs (AMD EPYC).", "r²SCAN+U single point (54 atoms, 49 k-points, spin-polarised, cell with vacuum): 8.6 min on 16 vCPUs (AMD EPYC).", "r²SCAN+U single point, 2 runs (spin-polarised, cell with vacuum): 33 min (54 atoms, 144 k-points) and 3.0 h (108 atoms, 81 k-points) on 32 vCPUs (Intel Xeon).", "HSE06 single point (36 atoms, 25 k-points, spin-polarised, cell with vacuum): 94 min on 16 vCPUs (AMD EPYC).", "Together these used 375 vCPU-hours.", "These runs were for 4 cuts of its faces together."]}}